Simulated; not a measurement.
{"formula": "C14H19BO4", "space_group": "P2_1", "property": "band gap", "method": {"name": "HSE06, without phonons or spin–orbit coupling, but for the values that name the coupling", "program": "dft", "known_error": "In our tests on crystals of molecules or rare-gas atoms, HSE06's gap was 2 to 4.6 eV narrower than our G₀W₀'s and 3.8 narrower than one measured band gap, though 0.3 above one edge of absorption."}, "notes": ["HSE06's band edges were sought on its k-mesh, at points where the ground state's bands lie at or near their edges, and where its own levels pointed to a narrower gap. So a place that symmetry doesn't fix is usually taken from those bands, and is only rough.", "Coordinates of k are in the reciprocal axes of the conventional cell."], "values": {"band_gap_eV": 4.96, "gap_type": "direct", "valence_top_at": "near k = (0, 0.41, 0.49)", "conduction_bottom_at": "near k = (0, 0.41, 0.49)", "least_direct_gap_eV": 4.96, "band_gap_with_spin_orbit_eV": 4.96}, "structure": {"cell": {"a": 10.224, "b": 6.11, "c": 11.585, "beta": 113}, "sites": [["C", "2a", 0.0164, 0, 0.1835], ["C", "2a", 0.0173, 0.7111, 0.6346], ["C", "2a", 0.0234, 0.2604, 0.823], ["C", "2a", 0.0841, 0.0974, 0.3187], ["C", "2a", 0.108, 0.6349, 0.9033], ["C", "2a", 0.1749, 0.9312, 0.4141], ["C", "2a", 0.3434, 0.2874, 0.1843], ["C", "2a", 0.3964, 0.546, 0.5661], ["C", "2a", 0.3948, 0.2565, 0.6984], ["C", "2a", 0.4035, 0.176, 0.1115], ["C", "2a", 0.4078, 0.4804, 0.244], ["C", "2a", 0.4079, 0.9405, 0.8356], ["C", "2a", 0.4686, 0.0577, 0.7656], ["C", "2a", 0.4729, 0.7515, 0.8983], ["H", "2a", 0.0424, 0.2718, 0.4603], ["H", "2a", 0.0685, 0.6574, 0.227], ["H", "2a", 0.0694, 0.2081, 0.9208], ["H", "2a", 0.0696, 0.8498, 0.6938], ["H", "2a", 0.0815, 0.8085, 0.8997], ["H", "2a", 0.1023, 0.2374, 0.7821], ["H", "2a", 0.0986, 0.5971, 0.6322], ["H", "2a", 0.1098, 0.8021, 0.4294], ["H", "2a", 0.1377, 0.579, 0.9997], ["H", "2a", 0.199, 0.6136, 0.8774], ["H", "2a", 0.2317, 0.0137, 0.5033], ["H", "2a", 0.2524, 0.8567, 0.3826], ["H", "2a", 0.3017, 0.4941, 0.4867], ["H", "2a", 0.3103, 1.0007, 0.8402], ["H", "2a", 0.3543, 0.0255, 0.0647], ["H", "2a", 0.3624, 0.5696, 0.3002], ["H", "2a", 0.3679, 0.6595, 0.6249], ["H", "2a", 0.427, 0.6613, 0.9537], ["H", "2a", 0.4734, 0.6196, 0.5343], ["B", "2a", 0.2161, 0.1907, 0.2082], ["O", "2a", 0.132, 0.0251, 0.1394], ["O", "2a", 0.1827, 0.2601, 0.3058], ["O", "2a", 0.2814, 0.3209, 0.6961], ["O", "2a", 0.466, 0.3567, 0.6378]], "relaxed_in": "r²SCAN+rVV10", "starting_structure": "a measured one from the Crystallography Open Database"}, "ground_state": {"method": "r²SCAN+rVV10", "program": "dft", "energy_above_hull_meV_per_atom": 155, "band_gap_eV": 4.08, "magnetic_order": "none"}, "notes_on_the_results": {"notes": ["The valence bands are as high at the zone-boundary point k = (0, 0, 0.5), to within 0.01 eV.", "Spin–orbit coupling doesn't change the gap in r²SCAN on this structure, and so is taken not to change HSE06's."]}, "run_times": {"this_property": ["HSE06 single point with band energies (76 atoms, 9 k-points, bands at 10 k-points): 47 s on 16 vCPUs (AMD EPYC).", "r²SCAN single point, 2 runs (76 atoms): 13 s (16 k-points) and 41 s (60 k-points) on 16 vCPUs (Intel Xeon).", "r²SCAN single point with band energies, 3 runs (76 atoms, 16 k-points): from 37 s (bands at 30 k-points) to 58 s (bands at 48 k-points) on 16 vCPUs (Intel Xeon), summing to 2.5 min.", "r²SCAN+SOC single point with band energies (76 atoms, 16 k-points, with a search for the band edges over many further k-points): 3.6 min on 16 vCPUs (Intel Xeon).", "Together these used 2.1 vCPU-hours.", "Of these, the runs added for a study of the band edges with spin–orbit coupling (methods run: r²SCAN, r²SCAN+SOC) used 1.9 vCPU-hours.", "A calculation may also rest on runs that weren't added for it."]}}